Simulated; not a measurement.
{"formula": "Cs2SeBr6", "space_group": "Fm-3m", "property": "orbital make-up of the electronic states", "method": {"name": "r²SCAN+rVV10, with Löwdin's projections of the states", "program": "our DFT code", "known_error": "In our tests on 61 crystals, our DFT code and VASP agreed within 0.05 eV on a centre and 1 point on a share nine times in ten, but another choice of orbitals often changes a share by 10 to 60% of itself, and typically moves a centre by 0.1 eV, or by 0.3 for an early metal's d and 0.7 for a metal's p."}, "notes": ["Our DFT code projects the states on free atoms' orbitals, made orthogonal by Löwdin's method, and our own script averages over energy, so counts and shares are approximate.", "A shell's centre is the mean energy of the middle 80% of its filled states, over all its element's atoms, and its marks are the means around their 10% and 90% points. Its count includes its share of the bonds, so a formally empty shell has one too.", "Energies are from the valence-band top, and states are counted down to −17 eV. A shell may have gaps between its marks, so its centre is a mean and needn't be a level. Weight in a distant band can pull a mark far out, and the centre too.", "The shares of the highest filled and the lowest empty state are means over any states that are degenerate with them. Those within 0.3 eV can differ, since a flatter band nearby can outweigh that state.", "The rest of the states lies in shells that aren't named, such as most elements' outer s, or in no orbital, as between the atoms. Most metals' empty p shells aren't projected on, so their neighbours' counts and shares take in part of that weight.", "The empty d shell of Cs isn't projected on, so the other atoms' shares take in part of that weight.", "These states are calculated without spin–orbit coupling, which would split Br 4p, Cs 5p and Se 4p.", "The remaining notes are on the crystal's structure and ground state.", "The gap of a halide in r²SCAN+rVV10 is typically 25 to 35% too narrow, by our tests."], "values": {"filled_shells": {"Cs 5p": {"electrons_per_atom": 6.0, "centre_eV": -6.37, "lower_mark_eV": -6.4, "upper_mark_eV": -6.2}, "Se 4p": {"electrons_per_atom": 3.2, "centre_eV": null, "lower_mark_eV": null, "upper_mark_eV": -4.1}, "Br 4p": {"electrons_per_atom": 5.4, "centre_eV": -1.16, "lower_mark_eV": -3.4, "upper_mark_eV": -0.3}}, "shares_within_0.3_eV_of_the_valence_band_top_percent": {"Br 4p": 96, "the rest": 4}, "shares_within_0.3_eV_of_the_conduction_band_bottom_percent": {"Se 4p": 46, "Br 4p": 46, "the rest": 7}, "shares_of_the_highest_filled_state_percent": {"Br 4p": 100}, "shares_of_the_lowest_empty_state_percent": {"Se 4p": 48, "Br 4p": 44, "the rest": 8}}, "structure": {"cell": {"a": 10.679}, "sites": [["Cs", "8c", 0.25, 0.25, 0.25], ["Se", "4a", 0, 0, 0], ["Br", "24e", 0.2426, 0, 0]], "relaxed_in": "r²SCAN+rVV10", "starting_structure": "a calculated one, made by putting other elements into a structure from the Materials Project or the Crystallography Open Database and relaxing it with the learned potential PET-OMat"}, "ground_state": {"method": "r²SCAN+rVV10", "program": "our DFT code", "energy_above_hull_meV_per_atom": 0, "magnetic_order": "none"}, "notes_on_the_results": {"notes": ["Part of Se 4p lies far down, among the s bands, which pull its lower mark down to −10.6 eV, and can pull its centre too, which comes out at −4.77 eV, so neither is given as a value.", "The highest energy at which Cs 5p holds most of the states is −6.24 eV, and the next band begins 1.40 eV above that."]}, "run_times": {"this_property": ["Our DFT code, r²SCAN+rVV10 single point with density of states (9 atoms, 4×4×4 k-mesh, 9×9×9 k-mesh for the density of states): 8 s on 16 vCPUs (AMD EPYC)."]}}